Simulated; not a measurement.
{"formula": "BiAuTe2", "space_group": "R-3m", "property": "spin–orbit splittings at the band edges", "method": {"name": "r²SCAN with spin–orbit coupling", "program": "dft", "known_error": "In our tests on 11 semiconductors with no atom heavier than tellurium, r²SCAN's split-off energies were typically 5% under the measured ones (in Carrier and Wei, arXiv:cond-mat/0403409), while its gaps are usually too narrow, and its spin splittings have had only one test against measurement (Sakano et al., arXiv:1205.3005)."}, "notes": ["The bands, and so the gap, were made self-consistent with spin–orbit coupling, with no atom moved.", "The crystal has an inversion, which with time reversal keeps every level twofold, so no band's spins are split.", "Coordinates of k are in the reciprocal axes of the conventional cell.", "The remaining notes are on the crystal's structure and ground state.", "The ground state's two gaps alone don't show whether spin–orbit coupling has inverted the bands.", "Without spin–orbit coupling, the gap in r²SCAN+rVV10 of a compound of Pb, Bi or Po can be far wider than the real one, as it is in PbTe and Bi₂Te₃.", "With spin–orbit coupling a gap in r²SCAN+rVV10 is usually too narrow, unless the bands are inverted, so it needn't be nearer the real one than the gap without."], "caution": "Some of these results are doubtful; see the notes after them.", "structure": {"cell": {"a": 4.568, "c": 25.364}, "sites": [["Bi", "3a", 0, 0, 0], ["Au", "3b", 0, 0, 0.5], ["Te", "6c", 0, 0, 0.3995]], "relaxed_in": "r²SCAN+rVV10", "starting_structure": "a calculated one from the Alexandria database"}, "values": {"r²SCAN_gap_without_the_coupling_eV": 1.06, "r²SCAN_gap_with_the_coupling_eV": 0.34, "valence_top_at": "near k = (0.01, 0.24, 1.1)", "conduction_bottom_at": "Γ", "valence_spin_splitting_meV": 0, "valence_spin_splitting_coefficient_α_eV_Å": 0, "conduction_spin_splitting_meV": 0, "conduction_spin_splitting_coefficient_α_eV_Å": 0}, "ground_state": {"method": "r²SCAN+rVV10", "program": "dft", "energy_above_hull_meV_per_atom": 196, "magnetic_order": "none"}, "notes_on_the_results": {"notes": ["In so narrow a gap the coupling may have inverted the bands, which this calculation doesn't check.", "Without the coupling, neither edge is a threefold level that lies clear of the other bands, so no split-off energy is given.", "The remaining notes are on the crystal's structure and ground state.", "Another structure of this formula, one built by analogy in space group R-3m too but with its atoms arranged differently, lies 98 meV per atom below the crystal."]}, "run_times": {"this_property": ["r²SCAN single point, 2 runs (4 atoms): 5 s (64 k-points) and 8 s (256 k-points) on 4 vCPUs (Intel Xeon).", "r²SCAN single point with band energies, 2 runs (4 atoms, 64 k-points): 9 s (bands at 50 k-points) and 10 s (bands at 60 k-points) on 4 vCPUs (Intel Xeon).", "r²SCAN+SOC single point with band energies (4 atoms, 64 k-points, with a search for the band edges over many further k-points): 10 s on 16 vCPUs (Intel Xeon).", "Together these used 4.8 vCPU-minutes."]}}